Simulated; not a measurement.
{"formula": "ZrSi2O6", "space_group": "C2/c", "property": "orbital make-up of the electronic states", "method": {"name": "r²SCAN, with Löwdin's projections of the states", "program": "our DFT code", "known_error": "In our tests on 61 crystals, our DFT code and VASP agreed within 0.05 eV on a centre and 1 point on a share nine times in ten, but another choice of orbitals often changes a share by 10 to 60% of itself, and typically moves a centre by 0.1 eV, or by 0.3 for an early metal's d and 0.7 for a metal's p."}, "notes": ["Our DFT code projects the states on free atoms' orbitals, made orthogonal by Löwdin's method, and our own script averages over energy, so counts and shares are approximate.", "A shell's centre is the mean energy of the middle 80% of its filled states, over all its element's atoms, and its marks are the means around their 10% and 90% points. Its count includes its share of the bonds, so a formally empty shell has one too.", "What a shell has below the lowest energy that is counted, as in the 2s bands of N, O and F, is left out, so its count can be short.", "Energies are from the valence-band top, and states are counted down to −12 eV. A shell may have gaps between its marks, so its centre is a mean and needn't be a level. Weight in a distant band can pull a mark far out, and the centre too.", "The shares of the highest filled and the lowest empty state are means over any states that are degenerate with them. Those within 0.3 eV can differ, since a flatter band nearby can outweigh that state.", "The rest of the states lies in shells that aren't named, such as most elements' outer s, or in no orbital, as between the atoms. Most metals' empty p shells aren't projected on, so their neighbours' counts and shares take in part of that weight.", "The remaining notes are on the crystal's structure and ground state.", "The gap in r²SCAN is typically 20 to 30% too narrow, by our tests."], "structure": {"cell": {"a": 9.901, "b": 9.202, "c": 5.373, "beta": 109.2}, "sites": [["Zr", "4e", 0, 0.1175, 0.25], ["Si", "8f", 0.2011, 0.4208, 0.2432], ["O", "8f", 0.1228, 0.0643, 0.6418], ["O", "8f", 0.1447, 0.2553, 0.2124], ["O", "8f", 0.1442, 0.4998, 0.9595]], "relaxed_in": "r²SCAN", "starting_structure": "a calculated one from the Alexandria database"}, "values": {"filled_shells": {"Zr 4d": {"electrons_per_atom": 1.7, "centre_eV": -3.15, "lower_mark_eV": -5.1, "upper_mark_eV": -1.0}, "Si 3p": {"electrons_per_atom": 0.9, "centre_eV": -4.14, "lower_mark_eV": -6.1, "upper_mark_eV": -1.7}, "O 2p": {"electrons_per_atom": 5.1, "centre_eV": -2.35, "lower_mark_eV": -5.5, "upper_mark_eV": -0.5}}, "shares_within_0.3_eV_of_the_valence_band_top_percent": {"O 2p": 96, "Zr 4d": 2, "the rest": 1}, "shares_within_0.3_eV_of_the_conduction_band_bottom_percent": {"Zr 4d": 80, "O 2p": 13, "Si 3p": 2, "the rest": 5}, "shares_of_the_highest_filled_state_percent": {"O 2p": 98, "Zr 4d": 2, "the rest": 1}, "shares_of_the_lowest_empty_state_percent": {"Zr 4d": 79, "O 2p": 12, "Si 3p": 3, "the rest": 6}}, "ground_state": {"method": "r²SCAN", "program": "our DFT code", "energy_above_hull_meV_per_atom": 58, "magnetic_order": "none"}, "run_times": {"this_property": ["Our DFT code, r²SCAN single point with density of states (18 atoms, 80 k-points, 891-point k-mesh for the density of states): 24 s on 16 vCPUs (AMD EPYC)."]}}